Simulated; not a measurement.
{"material": "TaGe₂ on InGaP₂(110)", "family": "semiconductors under one contact", "design": {"semiconductor": "InGaP2", "face": "(110)", "contact": "TaGe2"}, "name": "TaGe₂ on InGaP₂(110)", "semiconductor": "InGaP2", "semiconductor_face": "(110)", "contact": "TaGe2", "contact_structure": "CrSi₂ type", "contact_space_group": "P6_222", "spin": "none, so any magnetic order is left out", "terminating_element": null, "segregated_element": null, "method": "Periodic cells of alternating semiconductor and contact, each with two interfaces and its own orientation of the contact, which takes the strain. The learned potential PET-MAD chose each cell's endings and arrangement. Our DFT code then relaxed all but the semiconductor's middle in r²SCAN (PAW, 480 eV). A barrier joins r²SCAN's Fermi level to the bulk's HSE06 band edges through the electrostatic potential in that middle, with spin–orbit coupling in the valence edge. It and the interface energy are means of the cell's two interfaces. The interface energy is against the bulk semiconductor and the strained contact, whose strain energy is the learned potential's, at the chemical potentials given, which are in the middle of any range that is left free, and against the pure element for any added atoms. That with no reservoir has each cell at the potentials that favour it least, of those that the two crystals allow with the difference between the two mixed elements held as given. A relaxation has settled once its forces are under 0.12 eV/Å and the next step promises under 0.03 eV, or once they are under 0.35 eV/Å and two steps have gained under 0.03 eV.", "check_against_measurements": {"summary": "The calculated electron barriers were compared with 84 published values, for cleanly laid metals and a few silicides on 16 semiconductors, and their difference between two semiconductors under one contact was 0.42 eV off (root mean square), or 0.38 eV without two partly finished cases. Diamond, SiC, GaN and ZnO were then set aside, as their barriers had been 0.6 to 1.2 eV off in separate checks of changing the contact, and on the other eleven it was 0.30 eV off, against 0.58 eV for predicting none, with barriers that were 0.16 eV too low on average, and nearly 0.4 eV on ZnS, ZnTe and CdTe. The difference between two contacts on one III–V crystal was worse than predicting none, and so was that between two nitrides or other such compounds on Si or Ge. On Ge, counting a later comparison, six of the seven contacts that were calculated under 0.35 eV measure 0.49 to 0.60. The ordered alloys, InAs, GaSb, AlSb, AlP, BP, BAs, BeTe, CdSe, the polar faces of CdS, compound contacts on any of these but Si and Ge, hole barriers, interface energies and the effect of changing the face are unchecked.", "properties": {"electron barrier": {"bar": "missed, with an error in a change of 0.42 eV, against a bar of 0.40 and 1.50 for predicting no change, once two partly finished cases are counted", "least_change_taken_as_resolved": "0.45 eV"}}, "failed": {"a barrier's change between two contacts on one III–V crystal": "an error in a change of 0.22 eV, against a bar of 0.40 and 0.17 for predicting no change", "a barrier's change between two nitrides or other such compounds on Si or Ge": "an error in a change of 0.36 eV, against a bar of 0.40 and 0.26 for predicting no change"}}, "notes": ["with one cell, the barrier is that of the arrangement found, and another search could give a different one", "every interface is clean and at 0 K; the search lets the outer 3 to 4 Å of each crystal mix, which for a reactive metal can take up most or all of the contact, as that may be only 11 Å thick", "the search is short and can miss the lowest arrangement, and the barriers have no image lowering or band bending", "the k-mesh is shifted to leave out the zone's centre, so states at a band's very edge aren't sampled; a negative barrier means that the Fermi level lies in the band, and its size is rough", "VASP supplied the band edges' small steps from the k-mesh to the true extrema, and the spin–orbit shift", "the two mixed elements' chemical potentials differ as the energies of formation of InP and GaP do, or as nearly as the contact allows", "InGaP₂ is an ordered crystal, which stands for the alloy with equal parts"], "electron_barrier_eV": 0.98, "hole_barrier_eV": 0.75, "hse06_band_gap_eV": 1.73, "interface_energy_J_per_m2": 1.01, "interface_energy_with_no_reservoir_J_per_m2": 1.21, "values_are": "means over the cells", "cells_without_a_result": 0, "barrier_standard_error_eV": 0.14, "barrier_standard_error_is": "from the 0.14 eV by which such a contact's cells usually scatter", "chemical_potentials_against_the_elements_eV": {"In": -0.35, "Ga": -0.64, "P": -0.35, "Ta": -0.3, "Ge": -0.15}, "cells": [{"contact_face": "(10-10)", "contact_strains_percent": [3.5, -1.1], "area_angstrom2": 68.6, "formula": "Ga18Ge37In21P41Ta22", "electron_barrier_eV": 0.98, "hole_barrier_eV": 0.75, "interface_energy_J_per_m2": 1.01, "rough_electron_barriers_at_the_semiconductors_upper_and_lower_faces_from_the_field_in_its_middle_eV": [1.07, 0.89], "k_mesh": [4, 4, 1], "largest_force_eV_per_angstrom": 0.081, "relaxation_settled": true, "thickest_mixed_layer_angstrom": 0.0, "contact_atoms": 59, "contact_atoms_over_3.6_angstrom_from_the_semiconductors": 38, "structure_from_the_learned_potential": {"lattice_angstrom": [[4.002, 5.714, 0.0], [-8.004, 5.714, 0.0], [-1.837, 4.284, 40.983]], "species": ["Ta", "Ta", "Ge", "Ge", "Ge", "Ge", "Ge", "Ge", "Ta", "Ta", "Ta", "Ta", "Ge", "P", "In", "In", "P", "In", "P", "P", "P", "P", "Ga", "Ga", "Ga", "P", "In", "In", "In", "P", "P", "P", "Ga", "P", "Ga", "P", "Ga", "P", "P", "In", "P", "In", "P", "In", "Ga", "P", "Ga", "P", "Ga", "P", "P", "In", "P", "In", "P", "In", "Ga", "P", "Ga", "P", "Ga", "P", "P", "In", "P", "In", "P", "In", "Ga", "P", "Ga", "P", "Ga", "P", "P", "P", "P", "In", "In", "In", "Ga", "Ga", "Ga", "P", "P", "P", "P", "In", "P", "In", "P", "In", "P", "Ta", "Ta", "Ta", "Ta", "Ge", "Ge", "Ge", "Ge", "Ge", "Ge", "Ta", "Ta", "Ge", "Ge", "Ge", "Ge", "Ge", "Ge", "Ta", "Ta", "Ta", "Ta", "Ge", "Ge", "Ge", "Ge", "Ge", "Ge", "Ta", "Ta", "Ge", "Ge", "Ge", "Ge", "Ge", "Ge", "Ta", "Ta", "Ta", "Ta", "Ge", "Ge", "Ge", "Ge", "Ge", "Ge"], "cartesian_positions_angstrom": [[-2.368, 7.985, -16.353], [1.62, 5.083, -16.225], [-2.659, 5.398, -15.677], [-2.08, 2.025, -15.534], [1.311, 2.464, -15.4], [-6.067, 4.8, -15.403], [-4.325, 9.274, -14.792], [-0.456, 6.699, -14.645], [-4.597, 6.664, -14.204], [-0.797, 4.049, -14.209], [-0.054, 0.496, -14.15], [-3.996, 3.534, -14.164], [1.645, 5.229, -13.466], [-2.604, 5.356, -13.165], [-2.427, 8.119, -12.556], [-2.04, 2.105, -12.408], [-4.98, 4.974, -12.204], [-6.109, 7.863, -12.143], [-3.264, 10.665, -12.059], [0.311, 4.182, -11.899], [-2.028, 6.963, -10.194], [2.038, 6.97, -10.01], [0.01, 5.699, -10.006], [-4.079, 5.693, -9.986], [-3.906, 11.451, -9.884], [-5.968, 7.09, -9.759], [-1.992, 8.471, -8.104], [-2.005, 2.843, -8.028], [-6.001, 8.702, -7.89], [-4.015, 4.358, -8.028], [-0.041, 4.436, -7.995], [-3.941, 10.102, -7.961], [-4.002, 5.714, -6.003], [-2.001, 7.021, -6.003], [4.002, 5.714, -6.003], [-6.003, 7.021, -6.003], [0.0, 5.714, -6.003], [2.001, 7.021, -6.003], [-4.002, 4.406, -4.002], [-2.001, 8.57, -4.002], [-4.002, 10.119, -4.002], [2.001, 2.857, -4.002], [0.0, 4.406, -4.002], [-2.001, 2.857, -4.002], [-4.002, 5.714, -2.001], [-2.001, 7.021, -2.001], [4.002, 5.714, -2.001], [-6.003, 7.021, -2.001], [0.0, 5.714, -2.001], [2.001, 7.021, -2.001], [-4.002, 4.406, 0.0], [-2.001, 8.57, 0.0], [-4.002, 10.119, 0.0], [2.001, 2.857, 0.0], [0.0, 4.406, 0.0], [-2.001, 2.857, 0.0], [-4.002, 5.714, 2.001], [-2.001, 7.021, 2.001], [4.002, 5.714, 2.001], [-6.003, 7.021, 2.001], [0.0, 5.714, 2.001], [2.001, 7.021, 2.001], [-4.002, 4.406, 4.002], [-2.001, 8.57, 4.002], [-4.002, 10.119, 4.002], [2.001, 2.857, 4.002], [0.0, 4.406, 4.002], [-2.001, 2.857, 4.002], [-4.002, 5.714, 6.003], [-2.001, 7.021, 6.003], [4.002, 5.714, 6.003], [-6.003, 7.021, 6.003], [0.0, 5.714, 6.003], [2.001, 7.021, 6.003], [-4.033, 10.093, 7.939], [-3.991, 4.403, 7.993], [0.011, 4.409, 8.029], [-2.001, 8.59, 7.989], [-1.994, 2.846, 8.024], [-6.024, 8.544, 8.043], [-4.033, 11.331, 9.95], [-4.008, 5.714, 9.979], [-0.002, 5.76, 10.001], [-1.998, 7.035, 9.953], [-6.069, 6.937, 10.01], [2.028, 7.043, 10.087], [-4.065, 9.725, 11.686], [-2.089, 3.08, 11.953], [-4.064, 4.68, 12.125], [-1.87, 8.395, 12.122], [-0.154, 4.916, 12.268], [-5.772, 7.76, 12.369], [-0.208, 0.913, 13.679], [-4.444, 9.924, 14.068], [-0.687, 6.548, 14.114], [-3.769, 6.307, 14.112], [0.078, 3.295, 14.127], [-2.456, 2.252, 14.619], [-6.031, 5.124, 14.657], [-2.449, 8.351, 15.226], [-1.981, 4.702, 15.377], [1.41, 5.356, 15.406], [-5.749, 7.753, 15.45], [-0.205, 0.827, 16.213], [-4.233, 3.659, 16.291], [-3.833, 6.338, 16.874], [-0.582, 6.706, 16.887], [0.091, 3.442, 16.882], [-4.486, 9.631, 16.901], [-2.232, 2.211, 17.543], [-6.181, 5.133, 17.521], [1.459, 5.321, 18.313], [-2.542, 8.197, 18.351], [-1.88, 4.843, 18.352], [-5.871, 7.738, 18.323], [-0.204, 0.812, 19.079], [-4.212, 3.664, 19.077], [0.149, 3.41, 19.753], [-3.861, 6.266, 19.755], [-0.556, 6.772, 19.759], [-4.562, 9.642, 19.745], [-2.212, 2.244, 20.462], [-6.214, 5.102, 20.462], [1.471, 5.324, 21.147], [-2.52, 8.173, 21.141], [-1.894, 4.871, 21.161], [-5.893, 7.723, 21.144], [-4.204, 3.67, 21.866], [-0.212, 0.815, 21.848], [-0.558, 6.759, 22.592], [-4.536, 9.628, 22.534], [-3.855, 6.292, 22.593], [0.113, 3.422, 22.579], [-2.234, 2.243, 23.411], [-6.187, 5.1, 23.378], [-1.834, 4.836, 24.061], [-5.848, 7.73, 23.991], [-2.54, 8.204, 24.008], [1.39, 5.329, 24.013]]}, "structure_relaxed_in_r2scan": {"lattice_angstrom": [[4.002, 5.714, 0.0], [-8.004, 5.714, 0.0], [-1.814, 4.374, 41.021]], "species": ["Ta", "Ta", "Ge", "Ge", "Ge", "Ge", "Ge", "Ge", "Ta", "Ta", "Ta", "Ta", "Ge", "P", "In", "In", "P", "In", "P", "P", "P", "P", "Ga", "Ga", "Ga", "P", "In", "In", "In", "P", "P", "P", "Ga", "P", "Ga", "P", "Ga", "P", "P", "In", "P", "In", "P", "In", "Ga", "P", "Ga", "P", "Ga", "P", "P", "In", "P", "In", "P", "In", "Ga", "P", "Ga", "P", "Ga", "P", "P", "In", "P", "In", "P", "In", "Ga", "P", "Ga", "P", "Ga", "P", "P", "P", "P", "In", "In", "In", "Ga", "Ga", "Ga", "P", "P", "P", "P", "In", "P", "In", "P", "In", "P", "Ta", "Ta", "Ta", "Ta", "Ge", "Ge", "Ge", "Ge", "Ge", "Ge", "Ta", "Ta", "Ge", "Ge", "Ge", "Ge", "Ge", "Ge", "Ta", "Ta", "Ta", "Ta", "Ge", "Ge", "Ge", "Ge", "Ge", "Ge", "Ta", "Ta", "Ge", "Ge", "Ge", "Ge", "Ge", "Ge", "Ta", "Ta", "Ta", "Ta", "Ge", "Ge", "Ge", "Ge", "Ge", "Ge"], "cartesian_positions_angstrom": [[-2.386, 7.941, -16.383], [1.625, 5.017, -16.199], [-2.691, 5.368, -15.693], [-2.087, 1.978, -15.581], [1.274, 2.402, -15.284], [-6.082, 4.752, -15.394], [-4.342, 9.195, -14.874], [-0.469, 6.642, -14.836], [-4.63, 6.599, -14.202], [-0.908, 3.933, -14.205], [-0.155, 0.396, -14.188], [-3.906, 3.509, -14.211], [1.364, 5.372, -13.452], [-2.641, 5.43, -13.038], [-2.237, 8.27, -12.529], [-2.033, 2.118, -12.329], [-4.53, 4.946, -12.182], [-5.601, 8.251, -12.047], [-3.838, 10.406, -12.098], [0.265, 4.075, -11.875], [-2.005, 7.002, -10.185], [1.994, 6.973, -9.986], [-0.008, 5.654, -10.016], [-4.033, 5.743, -9.877], [-3.938, 11.464, -9.973], [-5.965, 7.074, -9.836], [-2.006, 8.5, -8.09], [-2.001, 2.846, -8.013], [-5.99, 8.66, -7.922], [-4.011, 4.355, -7.98], [-0.027, 4.416, -7.985], [-3.956, 10.128, -7.994], [-4.002, 5.714, -6.003], [-2.001, 7.021, -6.003], [4.002, 5.714, -6.003], [-6.003, 7.021, -6.003], [0.0, 5.714, -6.003], [2.001, 7.021, -6.003], [-4.002, 4.406, -4.002], [-2.001, 8.57, -4.002], [-4.002, 10.119, -4.002], [2.001, 2.857, -4.002], [0.0, 4.406, -4.002], [-2.001, 2.857, -4.002], [-4.002, 5.714, -2.001], [-2.001, 7.021, -2.001], [4.002, 5.714, -2.001], [-6.003, 7.021, -2.001], [0.0, 5.714, -2.001], [2.001, 7.021, -2.001], [-4.002, 4.406, 0.0], [-2.001, 8.57, 0.0], [-4.002, 10.119, 0.0], [2.001, 2.857, 0.0], [0.0, 4.406, 0.0], [-2.001, 2.857, 0.0], [-4.002, 5.714, 2.001], [-2.001, 7.021, 2.001], [4.002, 5.714, 2.001], [-6.003, 7.021, 2.001], [0.0, 5.714, 2.001], [2.001, 7.021, 2.001], [-4.002, 4.406, 4.002], [-2.001, 8.57, 4.002], [-4.002, 10.119, 4.002], [2.001, 2.857, 4.002], [0.0, 4.406, 4.002], [-2.001, 2.857, 4.002], [-4.002, 5.714, 6.003], [-2.001, 7.021, 6.003], [4.002, 5.714, 6.003], [-6.003, 7.021, 6.003], [0.0, 5.714, 6.003], [2.001, 7.021, 6.003], [-4.032, 10.1, 7.948], [-3.983, 4.388, 7.986], [0.005, 4.387, 8.015], [-2.004, 8.594, 7.979], [-1.995, 2.824, 8.034], [-6.018, 8.543, 8.039], [-4.031, 11.336, 9.966], [-3.985, 5.702, 9.966], [-0.024, 5.725, 9.986], [-1.987, 7.024, 9.921], [-6.05, 6.924, 9.994], [2.008, 7.012, 10.084], [-4.034, 9.71, 11.681], [-2.124, 2.955, 12.041], [-4.051, 4.685, 12.14], [-1.866, 8.344, 12.115], [-0.175, 4.902, 12.287], [-5.685, 7.734, 12.346], [-0.228, 0.94, 13.61], [-4.472, 9.966, 14.073], [-0.735, 6.543, 14.122], [-3.73, 6.302, 14.112], [0.115, 3.339, 14.171], [-2.483, 2.248, 14.738], [-6.052, 5.162, 14.732], [-2.48, 8.341, 15.287], [-1.949, 4.722, 15.42], [1.396, 5.384, 15.431], [-5.729, 7.765, 15.447], [-0.214, 0.867, 16.2], [-4.239, 3.696, 16.337], [-3.838, 6.389, 16.881], [-0.58, 6.72, 16.872], [0.114, 3.466, 16.886], [-4.487, 9.647, 16.896], [-2.24, 2.238, 17.574], [-6.182, 5.184, 17.539], [1.461, 5.344, 18.314], [-2.53, 8.263, 18.321], [-1.892, 4.845, 18.343], [-5.881, 7.776, 18.339], [-0.214, 0.846, 19.085], [-4.215, 3.695, 19.112], [0.149, 3.442, 19.767], [-3.845, 6.313, 19.754], [-0.564, 6.79, 19.758], [-4.556, 9.683, 19.751], [-2.212, 2.272, 20.491], [-6.208, 5.136, 20.466], [1.475, 5.349, 21.17], [-2.527, 8.218, 21.17], [-1.883, 4.898, 21.182], [-5.879, 7.76, 21.17], [-4.204, 3.712, 21.872], [-0.211, 0.85, 21.857], [-0.569, 6.805, 22.605], [-4.517, 9.684, 22.561], [-3.85, 6.32, 22.611], [0.107, 3.433, 22.604], [-2.253, 2.281, 23.408], [-6.18, 5.131, 23.382], [-1.802, 4.876, 24.089], [-5.85, 7.775, 24.003], [-2.516, 8.217, 24.047], [1.343, 5.381, 24.051]]}}], "notes_on_the_results": {"notes": ["the search could add or remove atoms at the chemical potentials given, as if from a reservoir, and the interface energy includes what that gained; had the two crystals been their only source, with pure elements left over or the alloy's proportions shifted, the same cells would give 1.21 J/m², or less if those elements reacted in turn"]}, "run_times": ["structure search with the learned potential PET-MAD, 2 runs (139 to 211 atoms): 869 to 1,046 s each on 16 vCPUs (AMD EPYC).", "r²SCAN relaxation in our DFT code (139 atoms): 219 s on 16 vCPUs (AMD EPYC).", "r²SCAN single point in our DFT code (139 atoms): 1,221 s on 16 vCPUs (AMD EPYC)."]}